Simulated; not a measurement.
{"formula": "Cs3InBi2", "space_group": "Ibam", "property": "Bader charges", "method": {"name": "r²SCAN+rVV10, with Bader's analysis of the density", "program": "our DFT code", "known_error": "In our tests on over 100 crystals, our DFT code's and VASP's mean charges of an element differed by 0.01 e in the median, and by about 0.3 e at most, in perchlorates, where our DFT code's match a calculation with all the electrons."}, "notes": ["Sites are numbered by element in the order of the structure's list, and are given only where an element's atoms differ by 0.05 e or more.", "A Bader charge is not an oxidation state: in a salt it's usually smaller, and in an alloy it also counts how the atoms share the space.", "Our own script averages the atoms' charges, and gives any maximum of the density on a bond between two like atoms of a non-metal or metalloid to those atoms.", "The values leave out spin–orbit coupling.", "The remaining notes are on the crystal's structure and ground state.", "The ground state's two gaps alone don't show whether spin–orbit coupling has inverted the bands.", "Without spin–orbit coupling, the gap in r²SCAN+rVV10 of a compound of Pb, Bi or Po can be far wider than the real one, as it is in PbTe and Bi₂Te₃.", "With spin–orbit coupling a gap in r²SCAN+rVV10 is usually too narrow, unless the bands are inverted, so it needn't be nearer the real one than the gap without."], "values": {"mean_charges_e": {"Cs": 0.67, "In": 0.28, "Bi": -1.15}, "charges_of_unlike_sites_e": {"Cs1": 0.64, "Cs2": 0.69}, "mean_basin_volumes_Å3": {"Cs": 44.2, "In": 27.7, "Bi": 60.1}}, "structure": {"cell": {"a": 9.006, "b": 16.504, "c": 7.787}, "sites": [["Cs", "4a", 0, 0, 0.25], ["Cs", "8j", 0.2205, 0.3311, 0], ["In", "4b", 0.5, 0, 0.25], ["Bi", "8j", 0.1806, 0.5977, 0]], "relaxed_in": "r²SCAN+rVV10", "starting_structure": "a calculated one from the Alexandria database"}, "ground_state": {"method": "r²SCAN+rVV10", "program": "our DFT code", "energy_above_hull_meV_per_atom": 16, "magnetic_order": "none"}, "notes_on_the_results": {"notes": ["The basins leave out 3% of the cell, where the density is under 0.001 electrons per bohr³."]}, "run_times": {"this_property": ["Our DFT code, r²SCAN+rVV10 single point with Bader charges (12 atoms, 75 k-points): 68 s on 4 vCPUs (Intel Xeon)."]}}